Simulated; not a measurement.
{"material": "amorphous SrTiO₃", "defect": "N in place of O", "method": "These results are calculated by density functional theory, in the hybrid HSE06 unless a key names another functional. The film is modelled by 6 periodic cells, with no surface, which were chosen from 8 for a low energy and a wide gap. First the learned potential PET-MAD-S 1.6 quenched them from the melt at about 60 K/ps, with springs to keep hot anions from pairing. r²SCAN then aged each by keeping whichever of over 100 local disturbances lowered it, and r²SCAN+rVV10 relaxed it to zero stress. Plain r²SCAN then relaxed its atoms once more. Each site is a random O atom of a cell. The film only relaxes about the defect, and isn't melted or annealed with it, so an impurity that was there during growth may be bonded otherwise. Our plane-wave PAW DFT code relaxed each charge at fixed volume and spin, first in r²SCAN (500 eV) from distorted starts and from the neighbouring charges' structures, and then in HSE06 (450 eV) from the best of those, at Γ. Spin–orbit coupling and zero-point motion are left out. Charged cells have Kumagai and Oba's correction, and vertical levels that of Gake et al., both in our own code, with the film's dielectric constants from perturbation theory in r²SCAN, at Γ in one to three of its cells.", "known_error": "In our tests, mostly on vacancies, H and main-group guests in oxides and nitrides, a site's thermodynamic level in HSE06 moved by 0.05 eV in VASP at the same structures (root mean square), by 0.2 in a cell four times as large, and by 0.2 with 60% more starts, which moved a mean of six sites by 0.1. Most hardly moved, and a few by 1 eV or more. Those starts moved HSE06's vertical levels by 0.4 eV, and formation energies in both HSE06 and r²SCAN by 0.2, apart from two sites in Si₃N₄. Where we compared them, HSE06's gaps of such cells lay from about 1.5 eV under measured ones (SiO₂ and AlN) to about 1 over (Nb₂O₅), so whether a level near an edge is in a real film's gap isn't settled.", "check_against_measurements": "In HSE06, eleven vertical levels in amorphous oxides were 0.9 eV from measured absorption, photoemission and detrapping energies (root mean square), which misses our bar of 0.6, though an absorption also has the attraction that these leave out. The error in a change was 1.2 eV, against 2.1 for predicting none. HSE06's thermodynamic levels in two silicate glasses failed against redox potentials in melts: under 80% of pairs were in order, and changes were worse than predicting none. A melt compensates each charge and these cells don't, and the errors follow the defect's charge, by about 1 eV for each unit.", "definitions": "A level is the Fermi level at which two relaxed charges are equal in energy, whatever barrier lies between them. A vertical level keeps the atoms of its first charge, and has no attraction between electron and hole. Each method's edges are its own highest filled and lowest empty levels of the same cell with nothing added. They can be tail states, and they and the film's own traps can lie on the miscoordinated atoms that a fast quench leaves. U is the level at which a charge gains an electron less that at which it loses one. It is given only at sites where every carrier is on or beside the defect, so its mean needn't be the difference of the mean levels. A carrier counts as spread if under about half of it lies in a sphere of 15 atoms' volume. So small a cell can't hold a shallow, hydrogen-like state. A state with no unpaired electron is spin-restricted. Each method has its own state of each charge, which is the lowest that it found, except that one with a spread carrier has to be 0.7 eV lower to count, and one with a carrier trapped elsewhere 0.5 eV. Charges that weren't tried can be lower, as the film itself can trap further carriers. A bond is any contact within 0.45 Å of the covalent radii's sum that no third atom bridges at over 80°. Formation energies have the Fermi level at the method's own valence edge, and exchange atoms with N₂ molecules and O₂ molecules. They leave out what the glass itself gained, where undoing the defect shows a gain.", "charges_tried": ["+1", "0", "−1"], "sites": 6, "levels": [{"charges": "+1/0", "above_valence_edge_in_hse06_ev": {"mean": 2.63, "standard_deviation": 0.36, "sites": 6}, "below_conduction_edge_in_hse06_ev": {"mean": 2.18, "standard_deviation": 0.26, "sites": 6}, "above_valence_edge_by_site_in_hse06_ev": [2.34, 2.73, 2.34, 2.71, 3.25, 2.38], "above_valence_edge_in_r2scan_ev": {"mean": 1.68, "standard_deviation": 0.39, "sites": 6}}, {"charges": "0/−1", "above_valence_edge_in_hse06_ev": {"mean": 2.05, "standard_deviation": 0.37, "sites": 6}, "below_conduction_edge_in_hse06_ev": {"mean": 2.76, "standard_deviation": 0.31, "sites": 6}, "above_valence_edge_by_site_in_hse06_ev": [1.69, 2.01, 1.97, 2.3, 2.63, 1.68], "above_valence_edge_in_r2scan_ev": {"mean": 1.34, "standard_deviation": 0.36, "sites": 6}}, {"charges": "+1/−1", "above_valence_edge_in_hse06_ev": {"mean": 2.34, "standard_deviation": 0.35, "sites": 6}, "below_conduction_edge_in_hse06_ev": {"mean": 2.47, "standard_deviation": 0.27, "sites": 6}, "above_valence_edge_by_site_in_hse06_ev": [2.01, 2.37, 2.16, 2.5, 2.94, 2.03], "above_valence_edge_in_r2scan_ev": {"mean": 1.51, "standard_deviation": 0.37, "sites": 6}}], "vertical_levels": [{"from_charge": "0", "to_charge": "+1", "above_valence_edge_in_hse06_ev": {"mean": 0.1, "standard_deviation": 0.36, "sites": 6}, "below_conduction_edge_in_hse06_ev": {"mean": 4.71, "standard_deviation": 0.27, "sites": 6}, "above_valence_edge_by_site_in_hse06_ev": [-0.28, 0.35, -0.06, 0.46, 0.43, -0.33], "notes_on_hse06": ["At 3 of the 6 sites it lies within the valence band."]}, {"from_charge": "0", "to_charge": "−1", "above_valence_edge_in_hse06_ev": {"mean": 3.38, "standard_deviation": 0.29, "sites": 6}, "below_conduction_edge_in_hse06_ev": {"mean": 1.42, "standard_deviation": 0.21, "sites": 6}, "above_valence_edge_by_site_in_hse06_ev": [3.02, 3.6, 3.18, 3.61, 3.72, 3.18]}, {"from_charge": "−1", "to_charge": "0", "above_valence_edge_in_hse06_ev": {"mean": 0.77, "standard_deviation": 0.43, "sites": 6}, "below_conduction_edge_in_hse06_ev": {"mean": 4.03, "standard_deviation": 0.38, "sites": 6}, "above_valence_edge_by_site_in_hse06_ev": [0.32, 0.65, 0.78, 0.98, 1.49, 0.41]}], "u_by_charge_in_hse06_ev": {"0": {"mean": -0.58, "standard_deviation": 0.15, "sites": 6}}, "states_in_hse06": [{"charge": "+1", "sites_by_where_its_carriers_lie": {"on or beside the defect": 6}, "sites_where_it_is_the_lowest_of_the_charges_tried_somewhere_in_the_gap": 6, "sites_by_unpaired_electrons": {"0": 6}, "sites_with_a_new_bond_between_anions": {"N–O": 6}, "bonds_of_the_added_N": {"Ti": {"mean_number": 2.0, "mean_length_angstrom": 2.04}, "Sr": {"mean_number": 1.5, "mean_length_angstrom": 2.7}, "O": {"mean_number": 1.0, "mean_length_angstrom": 1.48}}, "formation_energy_in_hse06_ev": {"mean": 2.71, "standard_deviation": 0.33, "sites": 6}, "formation_energy_in_r2scan_ev": {"mean": 3.6, "standard_deviation": 0.36, "sites": 6}}, {"charge": "0", "sites_by_where_its_carriers_lie": {"on or beside the defect": 6}, "sites_where_it_is_the_lowest_of_the_charges_tried_somewhere_in_the_gap": 0, "sites_by_unpaired_electrons": {"1": 6}, "sites_by_element_with_most_spin": {"N": 6}, "spin_on_the_added_N_where_the_state_has_unpaired_electrons": {"mean": 0.85, "standard_deviation": 0.05, "sites": 6}, "bonds_of_the_added_N": {"Sr": {"mean_number": 2.7, "mean_length_angstrom": 2.67}, "Ti": {"mean_number": 1.5, "mean_length_angstrom": 1.97}}, "formation_energy_in_hse06_ev": {"mean": 5.34, "standard_deviation": 0.15, "sites": 6}, "formation_energy_in_r2scan_ev": {"mean": 5.27, "standard_deviation": 0.14, "sites": 6}}, {"charge": "−1", "sites_where_it_is_the_lowest_of_the_charges_tried_somewhere_in_the_gap": 6, "sites_by_unpaired_electrons": {"0": 6}, "bonds_of_the_added_N": {"Sr": {"mean_number": 2.7, "mean_length_angstrom": 2.65}, "Ti": {"mean_number": 1.7, "mean_length_angstrom": 1.89}}, "formation_energy_in_hse06_ev": {"mean": 7.38, "standard_deviation": 0.42, "sites": 6}, "formation_energy_in_r2scan_ev": {"mean": 6.62, "standard_deviation": 0.42, "sites": 6}}], "film": {"cells": 6, "atoms_in_a_cell": {"O": 63, "Sr": 21, "Ti": 21}, "atoms_of_all_its_cells_by_number_of_bonds_in_r2scan": {"O": {"2": 2, "3": 56, "4": 251, "5": 65, "6": 4}, "Sr": {"4": 1, "5": 1, "6": 40, "7": 49, "8": 28, "9": 6, "11": 1}, "Ti": {"4": 16, "5": 76, "6": 34}}, "density_in_r2scan_rvv10_g_per_cm3": 4.22, "static_dielectric_constant_in_r2scan": 15.33, "electronic_dielectric_constant_in_r2scan": 3.77, "gap_in_hse06_ev": 4.81, "gap_in_r2scan_ev": 3.46, "cells_found_to_trap_one_hole_stably_with_nothing_added_in_hse06": "6 of 6", "level_of_that_hole_above_valence_edge_in_hse06_ev": {"mean": 0.97, "standard_deviation": 0.1, "sites": 6}, "cells_found_to_trap_one_electron_stably_with_nothing_added_in_hse06": "6 of 6", "level_of_that_electron_above_valence_edge_in_hse06_ev": {"mean": 4.03, "standard_deviation": 0.15, "sites": 6}}, "run_times": ["a batch of r²SCAN relaxations in our DFT code, 73 runs (105 atoms): 13 to 840 s each on 16 vCPUs (AMD EPYC).", "a batch of HSE06 relaxations in our DFT code, 36 runs (2 to 105 atoms): 13 to 465 s each on 16 vCPUs (AMD EPYC).", "a batch of HSE06 single points in our DFT code, 6 runs (105 atoms): 189 to 359 s each on 16 vCPUs (AMD EPYC)."]}